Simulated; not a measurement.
{"formula": "AsO2", "space_group": "P-1", "property": "band gap", "method": {"name": "HSE06, without phonons or spin–orbit coupling, but for the values that name the coupling", "program": "dft", "known_error": "In our tests on crystals other than halides to which it gave 4 to 6 eV, HSE06 missed 14 measured band gaps by 0.4 eV on average, nearly always too narrow, and 28 edges of absorption by as much, either way."}, "notes": ["HSE06's band edges were sought on its k-mesh, at points where the ground state's bands lie at or near their edges, and where its own levels pointed to a narrower gap. So a place that symmetry doesn't fix is usually taken from those bands, and is only rough.", "Coordinates of k are in the reciprocal axes of the conventional cell."], "structure": {"cell": {"a": 4.576, "b": 5.584, "c": 6.851, "alpha": 107.8, "beta": 105.63, "gamma": 94.79}, "sites": [["As", "2i", 0.0489, 0.1506, 0.2959], ["As", "2i", 0.4511, 0.507, 0.7943], ["O", "2i", 0.1939, 0.4294, 0.2391], ["O", "2i", 0.2454, 0.2274, 0.5808], ["O", "2i", 0.2846, 0.7229, 0.6703], ["O", "2i", 0.4291, 0.702, 0.0469]], "relaxed_in": "r²SCAN+rVV10", "starting_structure": "a calculated one from the Alexandria database"}, "values": {"band_gap_eV": 4.69, "gap_type": "indirect", "valence_top_at": "near k = (0.19, 0.31, −0.32)", "conduction_bottom_at": "near k = (0.38, −0.03, 0.27)", "least_direct_gap_eV": 4.94, "least_direct_gap_at": "near k = (0.3, 0.21, −0.26)", "band_gap_with_spin_orbit_eV": 4.68}, "ground_state": {"method": "r²SCAN+rVV10", "program": "dft", "energy_above_hull_meV_per_atom": 21, "band_gap_eV": 3.7, "magnetic_order": "none"}, "notes_on_the_results": {"notes": ["The gap with spin–orbit coupling is HSE06's, less the 0.01 eV that the coupling takes from the gap in r²SCAN on this structure.", "The remaining notes are on the crystal's structure and ground state.", "The crystal lies 21 meV per atom above another structure of this formula, a measured one (COD 9007637) in space group Pnma."]}, "run_times": {"this_property": ["HSE06 single point with band energies (12 atoms, 36 k-points, bands at 9 k-points): 16 s on 16 vCPUs (AMD EPYC).", "r²SCAN single point (12 atoms, 60 k-points): 8 s on 4 vCPUs (AMD EPYC).", "r²SCAN single point (12 atoms, 240 k-points): 8 s on 16 vCPUs (AMD EPYC).", "r²SCAN single point with band energies (12 atoms, 60 k-points, bands at 216 k-points): 9 s on 16 vCPUs (AMD EPYC).", "r²SCAN single point with band energies, 2 runs (12 atoms, 60 k-points): 8 s (bands at 15 k-points) and 11 s (bands at 46 k-points) on 4 vCPUs (AMD EPYC).", "r²SCAN+SOC single point with band energies (12 atoms, 60 k-points, with a search for the band edges over many further k-points): 11 s on 16 vCPUs (AMD EPYC).", "Together these used 14 vCPU-minutes.", "Of these, the runs added for a study of the band edges with spin–orbit coupling (methods run: r²SCAN, r²SCAN+SOC) used 9.3 vCPU-minutes.", "A calculation may also rest on runs that weren't added for it."]}}